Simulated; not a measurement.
{"formula": "VMoO5", "space_group": "P4/n", "property": "a calculation that gave no result", "of": {"calculation": "a search for hops in a learned potential", "settings": {"ion": "O", "by": "vacancy"}}, "method": {"name": "a search for hops in a learned potential, for the crystal as relaxed in r²SCAN+U+rVV10 (U = 1 eV on V and 2.7 eV on Mo)", "program": "UPET 0.3.1, and the DFT code"}, "notes": ["The remaining notes are on the crystal's structure and ground state.", "A real form can lie above another if it is made at high pressure or temperature. DFT can also misrank two forms, as r²SCAN puts rutile above anatase, and hcp Co above bcc.", "r²SCAN+U+rVV10 can choose the wrong magnetic order, or give one to a crystal that really has none.", "A U can give moments to a compound with one d electron that really has none, as it does the metal SrVO₃, and VO₂, whose ions really pair."], "structure": {"origin_choice": 2, "cell": {"a": 6.552, "c": 4.127}, "sites": [["V", "2c", 0.25, 0.25, 0.3434], ["Mo", "2a", 0.25, 0.75, 0], ["O", "2c", 0.25, 0.25, 0.7325], ["O", "8g", 0.0367, 0.6911, 0.7563]], "relaxed_in": "r²SCAN+U+rVV10 (U = 1 eV on V and 2.7 eV on Mo)", "starting_structure": "a measured one from the Crystallography Open Database"}, "ground_state": {"method": "r²SCAN+U+rVV10", "program": "dft", "energy_above_hull_meV_per_atom": 21, "magnetic_order": "antiferromagnetic"}, "notes_on_the_results": {"notes": ["No barrier is given for O by vacancies, since in the learned potential PET-OMat the defect relaxes in ways that differ by 2.03 eV on like sites. So DFT had no sound path to calculate. The search ran in the learned potential PET-OMat, in a supercell of 56 atoms that repeats every 9.3 Å, with the crystal's lattice held. The vacancy and its saddles were then relaxed again in a cell of 280 atoms (16.5 Å), whose energies are given. The potential has no notion of charge. The vacancy is lowest at O1. It is 0.62 eV higher at O2 (1 atom of Mo has moved 1.4 Å). Energies are counted from the vacancy's lowest form. The vacancy's lowest hops are one from O1 to O2, of 2.78 Å, with its saddle at 2.69 eV; one from O1 to O2, of 2.85 Å, at 2.70 eV in the smaller cell; one from O2 to O2, of 2.90 Å in the ab plane, at 2.72 eV; one from O1 to O2, of 3.92 Å, at 2.75 eV in the smaller cell; one from O2 to O2, of 2.87 Å, at 2.75 eV. A saddle that is given only for the smaller cell couldn't be followed into the larger. Of 13 candidate hops, 8 were followed to a saddle. As the potential relaxes them, without DFT, the hops that it followed to a saddle cross the crystal along c at 2.70 eV, which fails a check and may be far off. That figure doesn't count as a value. Every barrier, place, length and energy here, but the perfect crystal's, comes from structures that the learned potential relaxed and DFT didn't. Within one search, any second potential only recalculates the energies, with no atom moved, and its figures aren't given here.", "The remaining notes are on the crystal's structure and ground state.", "The crystal lies 21 meV per atom above another structure of this formula, one from our own calculations in space group P4/n too but with its atoms arranged differently."]}, "run_times": {"this_calculation": ["The learned potential PET-OMat, relaxations and nudged elastic bands for a vacancy's hops, then single points of the smaller cell in MACE-MPA-0 (55 atoms, at least 8 paths, minima and saddles relaxed again with 279 atoms): 24 min on 16 vCPUs (AMD EPYC)."]}}